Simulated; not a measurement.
{"subject": "A step of wet etching: the Si–N bond of Si(NH₂)₃–NH₂, attacked in water by water, helped by NH₃, with 3 further water molecules", "context": "The cluster is a free molecule that stands for one site of silicon nitride, with no lattice to hold it. The etchant is met in ammonia and the SC-1 clean. Clusters and etchants are crossed systematically, so this needn't be a workable etch, and one step's rate isn't a film's etch rate.", "cluster_smiles": "N[Si:1](N)(N)[NH2:2]", "etchant_smiles": "[OH2:3].N", "numbered_atoms": "1 is the centre, 2 leaves it, and 3 or an atom like it attacks. Protons on N, O, S and halogens are free to move, so the names are of the starting forms.", "total_charge": 0, "method": {"search": "A learned potential (OrbMol-v2), with a correction for the solvent that we fitted to DFT, searched at random for the complexes, intermediates and saddles, with protons passing directly or by way of the other molecules. It kept only paths on which the named etchant breaks the named bond, though a water may bind the centre too, and which leave the cluster's other bonds whole. So an attack by another of the molecules, on another bond or on a capping group may be faster. Most of that search ran on a quicker network that we taught to copy the potential, which then refined the lowest. All structures are closed shells, so no path by way of radicals, or of the solid's own electrons and holes, was searched.", "structures_and_vibrations": "B3LYP-D4 in PySCF, in a C-PCM continuum of water with SMD's radii (but at least 2 Å for metals), then converged the lowest candidates, followed each saddle downhill to both its ends by relaxations in short steps, and gave the vibrations, by differences of its forces. Its basis is def2-SVP on H to F, and def2-TZVP on heavier atoms without the main groups' f functions, with diffuse functions on N, chalcogens and halogens. Every structure, vibration and energy here is from DFT or beyond. ", "energies": "Final energies are single points by PySCF, in the def2-TZVPD basis with density fitting, in SMD's continuum of water at 25 °C, with SMD18's radii for Br and I and at least 2 Å for each metal. Elements past Kr have def2's scalar-relativistic core potentials, and there is no other relativity, no spin–orbit coupling and no counterpoise correction. The second continuum is C-PCM, with 1.2 times the van der Waals radii (1.32 Å for H, and at least 2.4 Å for metals) and no surface tensions. The values in a vacuum are on the same structures. There most ions with two or more negative charges don't bind their last electrons, which only the basis holds in. CCSD(T) is a composite estimate of its basis limit in a vacuum, with ωB97M-V's solvation energy added: Hartree–Fock in quadruple zeta, MP2's correlation extrapolated from triple and quadruple zeta (both by PySCF), and Psi4's DLPNO-CCSD(T) less its local MP2 in triple zeta, with its normal cut-offs, but for a tight one on pairs and looser ones on triples. The bases are jun-cc-pV(n+d)Z for H, B to F and Al to Cl, cc-pwCVnZ for the d block, and aug-cc-pwCVnZ less its highest diffuse shell for the heavier p block, with core potentials from Cu on. The d block's outer cores and the heavier p block's d shells are correlated, and other cores are frozen. On 14 small reactions of ours, the local approximation was 0.014 eV (0.6% of their mean size) from canonical CCSD(T) on average, and at most 0.04 eV (3%), and bound every complex a little too weakly.", "charges_and_bond_orders": "Charges, Wiberg's bond orders (both in intrinsic atomic orbitals) and frontier levels are ωB97M-V's in SMD. Atoms are numbered by their lines in that point's own structure, and angles are in degrees.", "free_energies": "A free energy adds to each method's energy the zero-point and thermal terms of a rigid rotor and harmonic oscillator, with Grimme's free-rotor entropy for soft modes, at 1 mol/L. Each state is the lowest arrangement that was found for it, with no symmetry number or entropy of conformers, so values are for one bond. Changes of conformer and of hydrogen bonds, the moves of protons away from an intermediate's centre or within the reactants' and products' complexes, and a metal's uptake of water are all taken to be fast.", "barriers_and_rates": "The barrier is the largest rise in free energy along the path, from the separate reactants, their complex, or any intermediate that is reached before that rise's top. B3LYP-D4, with estimated thermal terms, judges which minima off the path are so reached. But where such a minimum seemed deep enough to raise the barrier, and its way in lay within about 30 kJ/mol of that top, ωB97M-V at 25 °C settles it for all methods. Every method's barrier is along the path that is lowest by ωB97M-V, which needn't be its own lowest. Rates are Eyring's, with no tunnelling or recrossing. The continuum is that of pure water at 25 °C at every temperature, which is a rough stand-in for a hot or concentrated bath, and its own entropy is counted in the energy. Bringing molecules together costs a gas's entropy here, so a barrier from the separate reactants probably grows too fast with temperature, by roughly 15 kJ/mol in 100 K, and these rates give no reliable activation energy."}, "known_errors": "These calculations missed their check against measurements, in every method. On 31 measured rates of molecules in water, ωB97M-V's barriers are 13 kJ/mol (17%) off on average, which is over a hundredfold in rate. It orders 49 of 53 clearly different pairs of molecules' rates rightly, but its differences are about as far off as the measured ones are large. Against 19 etch rates of Si, Ge and their compounds, each taken as one site's barrier, it's 27 kJ/mol (30%) off, and orders only 16 of 21 clear pairs rightly, so it doesn't predict selectivities. Its 22 activation energies are 30 kJ/mol (51%) too low on average. No molecule tested an oxidation, fluoride's attack on Si, or any bond of Si or Ge but Si–O, and nothing tested HfO₂, ZrO₂, a low-k film or any III–V compound but AlN. For Si–N bonds, ωB97M-V's barriers are 38 kJ/mol (40%) too low on average against six etch rates of silicon nitride, and they wrongly make it faster than silica in dilute HF. Water's own path also runs in such a bath, so a barrier above water's doesn't mean that this etchant slows the step. In our own tests, three new searches in place of the one, with an earlier and less thorough way of following them up, moved 102 barriers by 4 kJ/mol (6%) on average, 13 of them by over 10, and by at most 26. Converging and vibrating the structures again in a triple-zeta basis on every atom moved 21 smaller cases' barriers by 1.2 kJ/mol (1.4%) on average, and by at most 4. The forces leave out the grid's response. Adding it, on a finer grid, moved 34 structures' free energies by 0.3 kJ/mol on average (0.4% of a typical barrier), and by at most 3.", "separate_reactants": {"about": "The zero of every level is the cluster alone at 1 mol/L, and the etchant together with its waters at 1 mol/L, each in the continuum.", "cluster": {"centre": "Si2", "centre's_charge": 1.73, "centre's_neighbours": [{"atoms": "Si2–N5", "group": "NH₂, which leaves", "length_ang": 1.724, "bond_order": 0.8, "charge": -1.06, "hydrogen_bonds_accepted": 0}, {"atoms": "Si2–N1", "group": "NH₂", "length_ang": 1.724, "bond_order": 0.8, "charge": -1.06, "hydrogen_bonds_accepted": 0, "angle_from_the_leaving_atom": 103}, {"atoms": "Si2–N3", "group": "NH₂", "length_ang": 1.724, "bond_order": 0.8, "charge": -1.06, "hydrogen_bonds_accepted": 0, "angle_from_the_leaving_atom": 103}, {"atoms": "Si2–N4", "group": "NH₂", "length_ang": 1.724, "bond_order": 0.8, "charge": -1.06, "hydrogen_bonds_accepted": 0, "angle_from_the_leaving_atom": 123}], "highest_filled_eV": -9.204, "lowest_empty_eV": 0.841}, "etchant_with_its_waters": {"molecules": "NH₃ + 4 H₂O", "highest_filled_eV": -10.638, "imaginary_modes_counted_as_real_per_cm": ["34i"]}}, "mechanism": "associative: the centre takes a new group, and the bond breaks afterwards", "lowest_path_found": [{"point": "the reactants' complex", "molecules": "SiH₈N₄ + NH₃ + 4 H₂O", "free_energy_at_25_C_kJ_per_mol": {"ωB97M-V": 18.0, "PBE0-D3(BJ)": 9.1, "r²SCAN-D4": 10.2, "LC-ωPBE-D3(BJ)": 15.1, "ωB97M-V in C-PCM": 28.5}, "energy_without_thermal_terms_by_ωB97M-V_kJ_per_mol": -43.3, "centre": "Si2", "centre's_charge": 1.75, "centre's_neighbours": [{"atoms": "Si2–N5", "group": "NH₂, which leaves", "length_ang": 1.737, "bond_order": 0.77, "charge": -1.02, "hydrogen_bonds_accepted": 1}, {"atoms": "Si2–N1", "group": "NH₂", "length_ang": 1.727, "bond_order": 0.78, "charge": -1.02, "hydrogen_bonds_accepted": 1, "angle_from_the_leaving_atom": 116}, {"atoms": "Si2–N3", "group": "NH₂", "length_ang": 1.738, "bond_order": 0.75, "charge": -1.01, "hydrogen_bonds_accepted": 1, "angle_from_the_leaving_atom": 103}, {"atoms": "Si2–N4", "group": "NH₂", "length_ang": 1.714, "bond_order": 0.83, "charge": -1.05, "hydrogen_bonds_accepted": 0, "angle_from_the_leaving_atom": 109}], "imaginary_modes_counted_as_real_per_cm": ["18i"]}, {"point": "saddle 1", "what": "Between the two ends of its descents, Si2–O8 forms and H24 moves from O8 to N7.", "unstable_mode_per_cm": "834i", "that_mode_mostly_changes": ["N7–H24", "O8–H24"], "free_energy_at_25_C_kJ_per_mol": {"ωB97M-V": 67.3, "PBE0-D3(BJ)": 55.4, "r²SCAN-D4": 47.0, "LC-ωPBE-D3(BJ)": 62.6, "ωB97M-V in C-PCM": 77.3}, "energy_without_thermal_terms_by_ωB97M-V_kJ_per_mol": -3.5, "note": "By ωB97M-V, with the thermal terms, it lies under a neighbouring minimum, and so is no barrier from that side.", "centre": "Si2", "centre's_charge": 1.7, "centre's_neighbours": [{"atoms": "Si2–N5", "group": "NH₂, which leaves", "length_ang": 1.828, "bond_order": 0.63, "charge": -1.0, "hydrogen_bonds_accepted": 1}, {"atoms": "Si2–N1", "group": "NH₂", "length_ang": 1.743, "bond_order": 0.79, "charge": -1.04, "hydrogen_bonds_accepted": 0, "angle_from_the_leaving_atom": 98}, {"atoms": "Si2–N3", "group": "NH₂", "length_ang": 1.772, "bond_order": 0.71, "charge": -1.0, "hydrogen_bonds_accepted": 1, "angle_from_the_leaving_atom": 92}, {"atoms": "Si2–N4", "group": "NH₂", "length_ang": 1.777, "bond_order": 0.7, "charge": -0.99, "hydrogen_bonds_accepted": 1, "angle_from_the_leaving_atom": 93}, {"atoms": "Si2–O8", "group": "OH₂", "length_ang": 1.985, "bond_order": 0.36, "charge": -0.81, "hydrogen_bonds_accepted": 0, "angle_from_the_leaving_atom": 176}], "other_changing_bonds": [{"atoms": "N7–H24", "length_ang": 1.289, "bond_order": 0.44}, {"atoms": "O8–H24", "length_ang": 1.217, "bond_order": 0.42}]}, {"point": "intermediate 1", "what": "an adduct", "molecules": "SiH₉N₄O⁻ + NH₄⁺ + 3 H₂O", "free_energy_at_25_C_kJ_per_mol": {"ωB97M-V": 70.6, "PBE0-D3(BJ)": 57.8, "r²SCAN-D4": 51.9, "LC-ωPBE-D3(BJ)": 66.9, "ωB97M-V in C-PCM": 76.1}, "energy_without_thermal_terms_by_ωB97M-V_kJ_per_mol": -8.7, "centre": "Si2", "centre's_charge": 1.69, "centre's_neighbours": [{"atoms": "Si2–N5", "group": "NH₂, which leaves", "length_ang": 1.877, "bond_order": 0.57, "charge": -0.98, "hydrogen_bonds_accepted": 1}, {"atoms": "Si2–N1", "group": "NH₂", "length_ang": 1.784, "bond_order": 0.69, "charge": -1.0, "hydrogen_bonds_accepted": 1, "angle_from_the_leaving_atom": 90}, {"atoms": "Si2–N3", "group": "NH₂", "length_ang": 1.791, "bond_order": 0.68, "charge": -1.0, "hydrogen_bonds_accepted": 1, "angle_from_the_leaving_atom": 90}, {"atoms": "Si2–N4", "group": "NH₂", "length_ang": 1.752, "bond_order": 0.78, "charge": -1.04, "hydrogen_bonds_accepted": 0, "angle_from_the_leaving_atom": 94}, {"atoms": "Si2–O10", "group": "OH", "length_ang": 1.841, "bond_order": 0.48, "charge": -0.91, "hydrogen_bonds_accepted": 1, "angle_from_the_leaving_atom": 176}]}, {"point": "saddle 2", "what": "Between the two ends of its descents, H29 moves from N7 to N3.", "unstable_mode_per_cm": "1071i", "that_mode_mostly_changes": ["N3–H29", "N7–H29"], "free_energy_at_25_C_kJ_per_mol": {"ωB97M-V": 68.8, "PBE0-D3(BJ)": 53.3, "r²SCAN-D4": 45.9, "LC-ωPBE-D3(BJ)": 62.8, "ωB97M-V in C-PCM": 76.2}, "energy_without_thermal_terms_by_ωB97M-V_kJ_per_mol": 1.3, "note": "By ωB97M-V, with the thermal terms, it lies under a neighbouring minimum, and so is no barrier from that side.", "centre": "Si2", "centre's_charge": 1.71, "centre's_neighbours": [{"atoms": "Si2–N5", "group": "NH₂, which leaves", "length_ang": 1.864, "bond_order": 0.59, "charge": -0.99, "hydrogen_bonds_accepted": 1}, {"atoms": "Si2–N1", "group": "NH₂", "length_ang": 1.776, "bond_order": 0.71, "charge": -1.0, "hydrogen_bonds_accepted": 1, "angle_from_the_leaving_atom": 90}, {"atoms": "Si2–N3", "group": "NH₂", "length_ang": 1.831, "bond_order": 0.59, "charge": -0.9, "hydrogen_bonds_accepted": 1, "angle_from_the_leaving_atom": 89}, {"atoms": "Si2–N4", "group": "NH₂", "length_ang": 1.741, "bond_order": 0.8, "charge": -1.04, "hydrogen_bonds_accepted": 0, "angle_from_the_leaving_atom": 95}, {"atoms": "Si2–O10", "group": "OH", "length_ang": 1.829, "bond_order": 0.5, "charge": -0.91, "hydrogen_bonds_accepted": 1, "angle_from_the_leaving_atom": 174}], "other_changing_bonds": [{"atoms": "N3–H29", "length_ang": 1.331, "bond_order": 0.4}, {"atoms": "N7–H29", "length_ang": 1.273, "bond_order": 0.47}]}, {"point": "intermediate 2", "what": "an adduct", "molecules": "SiH₁₀N₄O + NH₃ + 3 H₂O", "free_energy_at_25_C_kJ_per_mol": {"ωB97M-V": 1.7, "PBE0-D3(BJ)": 0.8, "r²SCAN-D4": -6.1, "LC-ωPBE-D3(BJ)": -1.3, "ωB97M-V in C-PCM": 10.6}, "energy_without_thermal_terms_by_ωB97M-V_kJ_per_mol": -65.6, "note": "It's the same molecule as intermediate 3, but for its conformer and any protons away from the centre, with a like group named as the one that leaves. So no saddle need be crossed between them.", "centre": "Si2", "centre's_charge": 1.71, "centre's_neighbours": [{"atoms": "Si2–N5", "group": "NH₂, which leaves", "length_ang": 1.775, "bond_order": 0.69, "charge": -1.0, "hydrogen_bonds_accepted": 1}, {"atoms": "Si2–N1", "group": "NH₂", "length_ang": 1.74, "bond_order": 0.79, "charge": -1.05, "hydrogen_bonds_accepted": 0, "angle_from_the_leaving_atom": 118}, {"atoms": "Si2–N3", "group": "NH₃", "length_ang": 2.106, "bond_order": 0.35, "charge": -0.77, "hydrogen_bonds_accepted": 0, "angle_from_the_leaving_atom": 85}, {"atoms": "Si2–N4", "group": "NH₂", "length_ang": 1.738, "bond_order": 0.78, "charge": -1.05, "hydrogen_bonds_accepted": 0, "angle_from_the_leaving_atom": 118}, {"atoms": "Si2–O6", "group": "OH", "length_ang": 1.743, "bond_order": 0.58, "charge": -0.88, "hydrogen_bonds_accepted": 2, "angle_from_the_leaving_atom": 95}]}, {"point": "intermediate 3", "what": "an adduct", "molecules": "SiH₁₀N₄O + NH₃ + 3 H₂O", "free_energy_at_25_C_kJ_per_mol": {"ωB97M-V": 3.4, "PBE0-D3(BJ)": -2.0, "r²SCAN-D4": -6.0, "LC-ωPBE-D3(BJ)": -0.2, "ωB97M-V in C-PCM": 19.5}, "energy_without_thermal_terms_by_ωB97M-V_kJ_per_mol": -69.4, "note": "It's the same molecule as intermediate 2, but for its conformer and any protons away from the centre, with a like group named as the one that leaves. So no saddle need be crossed between them.", "centre": "Si2", "centre's_charge": 1.73, "centre's_neighbours": [{"atoms": "Si2–N5", "group": "NH₃, which leaves", "length_ang": 2.162, "bond_order": 0.32, "charge": -0.78, "hydrogen_bonds_accepted": 0}, {"atoms": "Si2–N1", "group": "NH₂", "length_ang": 1.759, "bond_order": 0.73, "charge": -1.0, "hydrogen_bonds_accepted": 1, "angle_from_the_leaving_atom": 85}, {"atoms": "Si2–N3", "group": "NH₂", "length_ang": 1.768, "bond_order": 0.72, "charge": -1.0, "hydrogen_bonds_accepted": 1, "angle_from_the_leaving_atom": 84}, {"atoms": "Si2–N4", "group": "NH₂", "length_ang": 1.759, "bond_order": 0.74, "charge": -1.0, "hydrogen_bonds_accepted": 1, "angle_from_the_leaving_atom": 84}, {"atoms": "Si2–O8", "group": "OH", "length_ang": 1.71, "bond_order": 0.65, "charge": -0.99, "hydrogen_bonds_accepted": 0, "angle_from_the_leaving_atom": 179}]}, {"point": "saddle 3", "what": "Between the two ends of its descents, Si2–N5 breaks.", "unstable_mode_per_cm": "146i", "that_mode_mostly_changes": ["Si2–N5"], "free_energy_at_25_C_kJ_per_mol": {"ωB97M-V": 3.5, "PBE0-D3(BJ)": -0.3, "r²SCAN-D4": -4.4, "LC-ωPBE-D3(BJ)": 2.6, "ωB97M-V in C-PCM": 17.2}, "energy_without_thermal_terms_by_ωB97M-V_kJ_per_mol": -64.0, "centre": "Si2", "centre's_charge": 1.76, "centre's_neighbours": [{"atoms": "Si2–N5", "group": "NH₃, which leaves", "length_ang": 2.476, "bond_order": 0.2, "charge": -0.82, "hydrogen_bonds_accepted": 0}, {"atoms": "Si2–N1", "group": "NH₂", "length_ang": 1.749, "bond_order": 0.74, "charge": -1.0, "hydrogen_bonds_accepted": 1, "angle_from_the_leaving_atom": 81}, {"atoms": "Si2–N3", "group": "NH₂", "length_ang": 1.755, "bond_order": 0.73, "charge": -1.0, "hydrogen_bonds_accepted": 1, "angle_from_the_leaving_atom": 80}, {"atoms": "Si2–N4", "group": "NH₂", "length_ang": 1.748, "bond_order": 0.75, "charge": -1.01, "hydrogen_bonds_accepted": 1, "angle_from_the_leaving_atom": 81}, {"atoms": "Si2–O8", "group": "OH", "length_ang": 1.679, "bond_order": 0.7, "charge": -0.98, "hydrogen_bonds_accepted": 0, "angle_from_the_leaving_atom": 179}]}, {"point": "the products' complex", "molecules": "SiH₉N₃O₂ + 2 NH₃ + 2 H₂O", "free_energy_at_25_C_kJ_per_mol": {"ωB97M-V": -45.6, "PBE0-D3(BJ)": -47.4, "r²SCAN-D4": -59.9, "LC-ωPBE-D3(BJ)": -48.1, "ωB97M-V in C-PCM": -29.3}, "energy_without_thermal_terms_by_ωB97M-V_kJ_per_mol": -114.7, "centre": "Si2", "centre's_charge": 1.75, "centre's_neighbours": [{"atoms": "Si2–N5", "group": "NH₃, which leaves", "length_ang": 3.944, "bond_order": 0, "charge": -0.84, "hydrogen_bonds_accepted": 1}, {"atoms": "Si2–N1", "group": "NH₂", "length_ang": 1.736, "bond_order": 0.78, "charge": -1.06, "hydrogen_bonds_accepted": 0}, {"atoms": "Si2–N3", "group": "NH₃", "length_ang": 2.005, "bond_order": 0.4, "charge": -0.76, "hydrogen_bonds_accepted": 0}, {"atoms": "Si2–N4", "group": "NH₃", "length_ang": 2.036, "bond_order": 0.39, "charge": -0.76, "hydrogen_bonds_accepted": 0}, {"atoms": "Si2–O6", "group": "OH", "length_ang": 1.673, "bond_order": 0.7, "charge": -0.95, "hydrogen_bonds_accepted": 1}, {"atoms": "Si2–O8", "group": "O", "length_ang": 1.607, "bond_order": 0.9, "charge": -1.11, "hydrogen_bonds_accepted": 2}], "imaginary_modes_counted_as_real_per_cm": ["47i"]}], "barrier": {"at_25_C_kJ_per_mol": {"ωB97M-V": 70.6, "PBE0-D3(BJ)": 57.8, "r²SCAN-D4": 51.9, "LC-ωPBE-D3(BJ)": 66.9, "ωB97M-V in C-PCM": 77.3}, "range_over_the_methods_kJ_per_mol": 25.4, "that_range_as_percent_of_ωB97M-V's_barrier": 36, "by_ωB97M-V_it_runs": "from the separate reactants to intermediate 1", "its_parts_by_ωB97M-V_kJ_per_mol": {"energy_in_a_vacuum": -31.6, "the_continuum": 23.0, "zero_point_energy": 19.4, "thermal_enthalpy": -7.1, "minus_T_times_entropy": 67.1}, "the_same_rise_by_the_structures'_B3LYP-D4_kJ_per_mol": 75.5}, "rates": [{"celsius": 25, "barrier_by_ωB97M-V_kJ_per_mol": 70.6, "log10_of_the_rate_per_second_with_1_mol_per_L_of_etchant": {"ωB97M-V": 0.4, "PBE0-D3(BJ)": 2.7, "r²SCAN-D4": 3.7, "LC-ωPBE-D3(BJ)": 1.1, "ωB97M-V in C-PCM": -0.8}, "log10_of_the_dilute_rate_constant_from_the_separate_reactants_by_ωB97M-V_L_per_mol_s": 0.4}, {"celsius": 80, "barrier_by_ωB97M-V_kJ_per_mol": 83.0, "log10_of_the_rate_per_second_with_1_mol_per_L_of_etchant": {"ωB97M-V": 0.6, "PBE0-D3(BJ)": 2.5, "r²SCAN-D4": 3.4, "LC-ωPBE-D3(BJ)": 1.2, "ωB97M-V in C-PCM": -0.4}}], "another_path": {"mechanism": "associative: the centre takes a new group, and the bond breaks afterwards", "points": ["the reactants' complex", "saddle 1", "intermediate 1", {"point": "saddle 4", "what": "Between the two ends of its descents, H19 moves from O6 to N5 and H21 moves from N7 to O6.", "unstable_mode_per_cm": "971i", "that_mode_mostly_changes": ["N5–H19", "O6–H19"], "free_energy_at_25_C_kJ_per_mol": {"ωB97M-V": 70.0, "PBE0-D3(BJ)": 53.9, "r²SCAN-D4": 45.9, "LC-ωPBE-D3(BJ)": 63.3, "ωB97M-V in C-PCM": 77.6}, "energy_without_thermal_terms_by_ωB97M-V_kJ_per_mol": -2.4, "note": "By ωB97M-V, with the thermal terms, it lies under a neighbouring minimum, and so is no barrier from that side.", "centre": "Si2", "centre's_charge": 1.7, "centre's_neighbours": [{"atoms": "Si2–N5", "group": "NH₂, which leaves", "length_ang": 1.918, "bond_order": 0.52, "charge": -0.9, "hydrogen_bonds_accepted": 1}, {"atoms": "Si2–N1", "group": "NH₂", "length_ang": 1.779, "bond_order": 0.7, "charge": -1.0, "hydrogen_bonds_accepted": 1, "angle_from_the_leaving_atom": 89}, {"atoms": "Si2–N3", "group": "NH₂", "length_ang": 1.784, "bond_order": 0.69, "charge": -1.01, "hydrogen_bonds_accepted": 1, "angle_from_the_leaving_atom": 89}, {"atoms": "Si2–N4", "group": "NH₂", "length_ang": 1.748, "bond_order": 0.79, "charge": -1.04, "hydrogen_bonds_accepted": 0, "angle_from_the_leaving_atom": 92}, {"atoms": "Si2–O10", "group": "OH", "length_ang": 1.819, "bond_order": 0.51, "charge": -0.91, "hydrogen_bonds_accepted": 1, "angle_from_the_leaving_atom": 176}], "other_changing_bonds": [{"atoms": "N5–H19", "length_ang": 1.344, "bond_order": 0.41}, {"atoms": "O6–H19", "length_ang": 1.186, "bond_order": 0.46}]}, "intermediate 3", "saddle 3", "the products' complex"], "barrier_at_25_C_kJ_per_mol": {"ωB97M-V": 70.6, "PBE0-D3(BJ)": 57.8, "r²SCAN-D4": 51.9, "LC-ωPBE-D3(BJ)": 66.9, "ωB97M-V in C-PCM": 77.6}}, "net_reaction": {"about": "That bond's reaction with the neutral reagent, between separate molecules in the continuum with no explicit water, each at 1 mol/L but for water, which is pure. Against eight measured equilibria, ωB97M-V's net reactions are 28 kJ/mol (109%) too favourable for the four in which HF replaces a borate's OH, and 6 (47%) off on average for the rest.", "smiles": "N[Si](N)(N)N + O >> N + N[Si](N)(N)O", "free_energy_at_25_C_kJ_per_mol": {"ωB97M-V": -51.2, "PBE0-D3(BJ)": -48.8, "r²SCAN-D4": -53.6, "LC-ωPBE-D3(BJ)": -48.7, "CCSD(T)": -50.5, "ωB97M-V in C-PCM": -54.9}, "energy_without_thermal_terms_by_ωB97M-V_kJ_per_mol": -41.9}, "other_saddles_or_held_points": {"about": "These are the structures' own B3LYP-D4 energies, with no thermal terms, above the reactants' complex. None is on the paths above.", "list": [{"between": ["the reactants' complex", "intermediate 3"], "is_a_saddle": true, "energy_kJ_per_mol": 69.7, "changing_bonds_ang": ["Si–O 2.03", "N–H 1.26", "O–H 1.26", "N–H 1.53", "O–H 1.06"]}, {"between": ["the reactants' complex", "intermediate 2"], "is_a_saddle": true, "energy_kJ_per_mol": 70.4, "changing_bonds_ang": ["Si–O 2.00", "N–H 1.10", "N–H 1.39", "O–H 1.14", "O–H 1.55"]}]}, "starts_in_the_search": 9155, "series": ["Si–NH₂, with NH₂ or OH on the centre, in which what changes is the number of OH groups on the centre", "Si–NH₂, with NH₂ or F on the centre, in which what changes is the number of F groups on the centre", "Si–NH₂, with NH₂ or NHSiH₃ on the centre, in which what changes is the number of NHSiH₃ groups on the centre", "Si(NH₂)₃ bound to N, in which what changes is the group that leaves", "Si(NH₂)₃–NH₂ with each etchant"], "structures_ang": {"the separate cluster": ["N -1.198 -1.166 0.421", "Si 0.000 -0.001 -0.001", "N 0.064 1.573 0.702", "N -0.334 0.322 -1.661", "N 1.466 -0.730 0.536", "H -1.166 -1.616 1.333", "H -2.162 -1.032 0.125", "H -0.646 2.262 0.464", "H 0.356 1.682 1.670", "H -0.529 -0.448 -2.296", "H 0.169 1.063 -2.143", "H 2.333 -0.197 0.517", "H 1.647 -1.711 0.332"], "the reactants' complex": ["N -0.922 -0.369 -1.261", "Si -0.173 -1.400 -0.096", "N 0.639 -0.306 0.982", "N 0.704 -2.530 -1.041", "N -1.256 -2.252 0.963", "O -3.385 -0.424 1.391", "N 3.375 1.187 -0.873", "O -1.360 1.524 1.809", "O -0.666 3.345 -0.222", "O 0.864 1.763 -1.961", "H -1.587 0.321 -0.911", "H -1.310 -0.814 -2.092", "H 1.315 0.323 0.548", "H 1.068 -0.713 1.815", "H 1.302 -2.207 -1.800", "H 1.102 -3.357 -0.600", "H -1.640 -3.133 0.620", "H -0.948 -2.386 1.927", "H -2.691 -1.126 1.254", "H -3.842 -0.681 2.206", "H 3.612 0.193 -0.927", "H 3.501 1.463 0.103", "H 4.090 1.685 -1.409", "H -2.166 0.974 1.701", "H -0.627 0.891 1.590", "H -0.097 2.813 -0.825", "H -0.960 2.710 0.469", "H 0.305 0.962 -1.802", "H 1.751 1.545 -1.558"], "saddle 1": ["N 1.013 0.023 -2.838", "Si 0.308 0.222 -1.256", "N -1.195 -0.626 -0.855", "N 1.259 0.898 0.085", "N -0.571 1.794 -1.569", "O -2.054 2.527 0.639", "N 0.715 -2.396 1.493", "O 1.239 -1.463 -0.772", "O 0.541 0.378 2.675", "O -2.040 -0.158 1.762", "H 0.996 0.797 -3.495", "H 1.803 -0.592 -3.011", "H -1.723 -0.378 0.838", "H -1.202 -1.636 -0.985", "H 2.207 0.529 0.149", "H 1.322 1.915 0.074", "H 0.051 2.567 -1.813", "H -1.252 1.736 -2.329", "H -2.152 1.678 1.116", "H -1.502 2.277 -0.169", "H -0.203 -2.847 1.512", "H 1.408 -3.083 1.801", "H 0.701 -1.625 2.170", "H 0.981 -1.932 0.321", "H 1.077 -2.170 -1.414", "H 0.790 0.615 1.722", "H 0.716 1.173 3.200", "H -1.203 0.021 2.244", "H -2.031 -0.243 -1.295"], "intermediate 1": ["N 0.349 -0.346 -1.535", "Si 1.044 -0.738 0.061", "N 0.323 0.038 1.505", "N 2.461 -1.760 0.194", "N -0.157 -2.168 0.248", "O -2.735 -1.636 -0.154", "N -2.186 0.992 0.700", "O 1.051 3.163 -0.291", "O -1.079 2.031 -1.713", "O 2.118 0.738 -0.184", "H -0.193 -1.092 -1.969", "H 1.035 -0.017 -2.213", "H 0.887 0.760 1.951", "H -0.005 -0.601 2.229", "H 3.407 -1.395 0.251", "H 2.403 -2.715 0.534", "H 0.048 -2.913 -0.423", "H -0.087 -2.617 1.165", "H -1.731 -1.859 0.019", "H -3.235 -2.262 0.388", "H -2.642 0.093 0.436", "H -2.019 1.551 -0.160", "H -2.750 1.511 1.376", "H 1.678 3.709 -0.786", "H 1.471 2.248 -0.254", "H -0.622 1.136 -1.676", "H -0.407 2.612 -1.293", "H 2.797 0.807 0.501", "H -1.223 0.730 1.094"], "saddle 2": ["N 0.346 -0.436 -1.562", "Si 1.043 -0.744 0.043", "N 0.268 0.118 1.461", "N 2.466 -1.714 0.290", "N -0.145 -2.156 0.304", "O -2.763 -1.683 -0.124", "N -2.096 1.017 0.848", "O 0.921 3.154 -0.142", "O -1.049 2.013 -1.796", "O 2.074 0.757 -0.126", "H -0.180 -1.200 -1.983", "H 0.990 -0.066 -2.260", "H 0.841 0.875 1.835", "H 0.066 -0.514 2.238", "H 3.404 -1.330 0.361", "H 2.432 -2.705 0.504", "H 0.047 -2.929 -0.339", "H -0.069 -2.568 1.238", "H -1.767 -1.868 0.055", "H -3.239 -2.382 0.347", "H -2.638 0.173 0.614", "H -2.023 1.593 0.000", "H -2.574 1.543 1.583", "H 1.554 3.776 -0.529", "H 1.391 2.267 -0.139", "H -0.641 1.106 -1.715", "H -0.413 2.571 -1.296", "H 2.683 0.712 -0.876", "H -0.928 0.620 1.165"], "intermediate 2": ["N 1.474 1.531 0.683", "Si -0.021 0.662 0.491", "N -0.964 2.449 1.083", "N -0.849 -0.064 1.835", "N -0.910 0.863 -1.033", "O 0.720 -0.848 0.031", "N 2.365 -0.739 -2.192", "O -3.159 -0.732 -0.875", "O -1.169 -2.759 -0.547", "O 2.133 -2.118 1.944", "H 2.335 0.999 0.775", "H 1.548 2.419 1.170", "H -0.758 2.684 2.058", "H -0.673 3.254 0.521", "H -1.647 0.366 2.293", "H -0.922 -1.077 1.868", "H -2.380 -0.096 -0.942", "H -1.170 1.806 -1.319", "H -1.984 2.393 1.006", "H 1.319 -0.801 -0.769", "H 2.359 -1.603 -2.739", "H 3.341 -0.558 -1.945", "H 2.083 0.010 -2.827", "H -0.468 0.409 -1.832", "H -3.572 -0.714 -1.751", "H -0.454 -2.108 -0.337", "H -1.951 -2.185 -0.692", "H 1.601 -1.637 1.253", "H 1.771 -1.808 2.787"], "intermediate 3": ["N 0.048 -0.534 2.582", "Si 0.268 -0.199 0.869", "N -1.181 0.116 -0.093", "N 1.733 -0.664 0.013", "N -0.290 -2.269 0.593", "O 1.702 -0.201 -2.783", "N 1.040 2.794 -1.327", "O 0.692 1.442 1.103", "O -1.032 0.383 -2.849", "O -2.686 -0.338 3.156", "H 0.497 0.143 3.198", "H 0.253 -1.470 2.928", "H -1.584 1.032 0.102", "H -1.937 -0.567 -0.058", "H 2.535 -0.076 0.234", "H 2.034 -1.636 0.024", "H 0.377 -2.924 1.012", "H -1.203 -2.486 1.002", "H 0.756 -0.003 -2.958", "H -3.093 0.034 2.360", "H 1.694 3.580 -1.346", "H 1.401 2.088 -1.974", "H -0.349 -2.513 -0.400", "H 0.815 1.956 0.260", "H 0.162 3.134 -1.725", "H -1.067 0.264 -1.851", "H -1.586 -0.328 -3.204", "H 1.712 -0.367 -1.802", "H -1.711 -0.391 2.936"], "saddle 3": ["N 0.070 -0.472 2.562", "Si 0.302 -0.070 0.876", "N -1.153 0.113 -0.087", "N 1.707 -0.660 0.021", "N -0.350 -2.444 0.624", "O 1.721 -0.150 -2.771", "N 1.044 2.846 -1.342", "O 0.723 1.544 1.070", "O -1.019 0.417 -2.846", "O -2.667 -0.297 3.150", "H 0.536 0.172 3.202", "H 0.273 -1.425 2.857", "H -1.630 0.994 0.116", "H -1.847 -0.630 -0.038", "H 2.557 -0.149 0.262", "H 1.914 -1.656 0.047", "H 0.316 -3.095 1.049", "H -1.258 -2.642 1.051", "H 0.776 0.042 -2.954", "H -3.093 -0.053 2.315", "H 1.691 3.637 -1.366", "H 1.407 2.141 -1.989", "H -0.426 -2.711 -0.361", "H 0.841 2.055 0.216", "H 0.160 3.177 -1.735", "H -1.051 0.285 -1.851", "H -1.571 -0.291 -3.209", "H 1.720 -0.333 -1.794", "H -1.694 -0.344 2.927"], "the products' complex": ["N 2.288 -0.799 1.197", "Si 0.859 -0.113 0.489", "N 0.258 0.427 2.323", "N 1.484 -0.847 -1.304", "N -1.347 -2.419 -1.828", "O -0.504 -1.081 0.434", "N -3.124 0.604 0.634", "O 0.771 1.386 -0.084", "O 2.529 2.290 -1.752", "O -1.389 2.830 0.477", "H 3.085 -1.085 0.635", "H -0.556 2.309 0.266", "H -0.642 0.910 2.264", "H 0.907 1.084 2.765", "H 0.814 -0.611 -2.040", "H 1.617 -1.862 -1.335", "H -1.515 -1.808 -2.631", "H -0.719 -3.158 -2.152", "H -0.754 -1.551 -0.412", "H 0.134 -0.358 2.970", "H -2.370 -0.090 0.576", "H -3.760 0.431 -0.147", "H -2.240 -2.871 -1.617", "H 2.589 -0.555 2.137", "H -3.649 0.412 1.490", "H 1.847 1.937 -1.080", "H 3.097 2.885 -1.243", "H 2.372 -0.418 -1.581", "H -2.082 2.124 0.550"], "saddle 4": ["N 0.323 -0.330 -1.522", "Si 1.045 -0.710 0.059", "N 0.336 0.060 1.504", "N 2.410 -1.795 0.184", "N -0.202 -2.153 0.262", "O -2.636 -1.613 -0.165", "N -2.224 0.947 0.686", "O 1.092 3.170 -0.298", "O -1.082 2.076 -1.697", "O 2.140 0.720 -0.200", "H -0.232 -1.068 -1.951", "H 0.998 -0.001 -2.212", "H 0.897 0.791 1.937", "H 0.012 -0.570 2.237", "H 3.367 -1.459 0.244", "H 2.321 -2.740 0.543", "H 0.020 -2.911 -0.390", "H -0.140 -2.582 1.189", "H -1.499 -1.874 0.052", "H -3.163 -2.223 0.370", "H -2.588 0.003 0.380", "H -2.079 1.546 -0.147", "H -2.849 1.395 1.360", "H 1.712 3.709 -0.810", "H 1.504 2.255 -0.266", "H -0.642 1.175 -1.660", "H -0.403 2.644 -1.271", "H 2.826 0.784 0.478", "H -1.264 0.752 1.101"]}, "run_times": ["search by a learned potential (OrbMol-v2) plus a model of solvation (29 atoms): 700 s on 32 vCPUs (AMD EPYC).", "convergence of saddles, with the descents to their ends, by B3LYP-D4 in C-PCM water, in PySCF, 6 runs (29 atoms): 328 to 755 s each on 8 vCPUs (AMD EPYC).", "relaxation of the lowest candidates by B3LYP-D4 in C-PCM water, in PySCF, 6 runs (29 atoms): 42 to 548 s each on 8 vCPUs (AMD EPYC, Intel Xeon).", "vibrations by B3LYP-D4 in C-PCM water, in PySCF, 9 runs (29 atoms): 742 to 1,008 s each on 16 vCPUs (AMD EPYC, Intel Xeon).", "def2-TZVPD single points in PySCF, in four functionals in SMD water, and in ωB97M-V also in C-PCM and a vacuum, 16 runs (3 to 29 atoms): 14 to 840 s each on 4 vCPUs (AMD EPYC, Intel Xeon).", "search by a learned potential (OrbMol-v2) plus a model of solvation, 3 runs (12 to 16 atoms): 99 to 433 s each on 16 vCPUs (AMD EPYC).", "relaxation of the lowest candidates by B3LYP-D4 in C-PCM water, in PySCF, 5 runs (3 to 16 atoms): 17 to 155 s each on 4 vCPUs (AMD EPYC, Intel Xeon).", "vibrations by B3LYP-D4 in C-PCM water, in PySCF, 5 runs (3 to 16 atoms): 7 to 267 s each on 4 vCPUs (AMD EPYC).", "search by a learned potential (OrbMol-v2) plus a model of solvation, 2 runs (3 to 4 atoms): 10 to 14 s each on 4 vCPUs (AMD EPYC)."]}